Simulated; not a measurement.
{"formula": "Y2MgIr4Ga3", "space_group": "P-4m2", "property": "optical response and colour of a metal", "method": {"name": "r²SCAN", "program": "dft", "known_error": "In our tests on 21 metals, its reflectance near 633 nm missed the measured one by 4 percentage points in the median, but by 19 to 28 in copper, TiN and AuAl₂, and in an earlier test by 38 in VN."}, "notes": ["The spectrum is that of independent particles, without local fields or spin–orbit coupling. The free electrons' damping isn't calculated, but taken as 0.1 eV. The transitions between bands are smeared by 0.1 eV, and their lifetimes, which would smooth peaks and dips, are left out.", "A reflectance is a flat surface's at normal incidence, and the colour is that of its mirror reflection in daylight. They and ε are means over polarisations. The film is free-standing and has that mean ε, and the sunlight is AM1.5G. The sphere is far smaller than the wavelength, and a value for a range is a mean over photon energy. The dip is the lowest clear local minimum from 390 to 750 nm, and its place is only rough.", "The lowest plasmon is taken as the first energy at which ε₁ rises through zero with an ε₂ under 2, or under 5 if that zero is sharp. The strongest peak of energy loss can lie far higher. Over 8 eV ε₁ often grazes zero, so the plasmon can be many eV wide, and another zero could have counted. Its energy hasn't been tested against measurement."], "values": {"unscreened_plasma_energy_of_free_electrons_eV": 3.9, "least_unscreened_plasma_energy_over_polarisations_eV": 3.47, "polarisation_of_plasmon_and_onset": "across c", "lowest_plasmon_eV": 15.08, "interband_onset_eV": null, "reflectance_percent": {"450 nm": 54, "550 nm": 54, "633 nm": 54, "650 nm": 53}, "permittivity_at_633_nm": {"ε1": 2.6, "ε2": 23}, "dip_in_reflectance": {"wavelength_nm": 490, "reflectance_percent": 52}, "interband_ε2": {"0.5 eV": 50, "0.75 eV": 36, "1 eV": 26, "1.25 eV": 23, "1.5 eV": 23, "2 eV": 22, "3 eV": 17, "5 eV": 6.6}, "colour_CIELAB": {"L*": 78, "a*": 1, "b*": -1, "C*": 1}, "sunlight_absorbed_by_an_opaque_piece_percent": 43, "daylight_through_a_10_nm_film_percent": 21, "width_of_hyperbolic_range_eV": 0.0, "absorption_of_a_small_sphere_in_water_um2_per_um3": {"400 to 700 nm": 13, "700 to 1350 nm": 5.3}, "mean_interband_ε2_from_800_to_2500_nm": 30}, "structure": {"cell": {"a": 4.165, "c": 10.477}, "sites": [["Y", "2g", 0, 0.5, 0.2677], ["Mg", "1a", 0, 0, 0], ["Ir", "1c", 0.5, 0.5, 0.5], ["Ir", "1d", 0, 0, 0.5], ["Ir", "2g", 0, 0.5, 0.857], ["Ga", "1b", 0.5, 0.5, 0], ["Ga", "2g", 0, 0.5, 0.6251]], "relaxed_in": "r²SCAN", "starting_structure": "a calculated one from the Alexandria database"}, "ground_state": {"method": "r²SCAN", "program": "dft", "energy_above_hull_meV_per_atom": 38, "magnetic_order": "none"}, "notes_on_the_results": {"notes": ["The free electrons' plasma energy is 3.90 eV (4.1 across c and 3.5 along c). The plasmon is given for light polarised across c, where the crystal conducts best. That polarisation's ε₁ first rises through zero at 0.86 eV, but with an ε₂ of 20 that is too damped to count as a plasmon. The lowest zero that is sharp, or has little loss, is the plasmon at 15.08 eV.", "For light polarised across c, the ε₂ of the transitions between bands is already over 1 at 0.3 eV, the lowest energy that is looked at, so no onset is given. A clear window, in which it stays under 1 just above the plasmon, is looked for only where the plasmon lies under 5 eV.", "At 633 nm, depending on the polarisation, it reflects 55% across c and 50% along c, a contrast of 5 points.", "The absorption of a small sphere of it in water has no strong, clear peak between 0.5 and 5 eV, but rises to 64 μm² per μm³ by 5 eV. The sphere's plasmon needs ε₁ near −3.5 and a small ε₂.", "From 0.87 eV to 1.78 eV, ε₁ is negative for one polarisation and positive for another, and that is the widest of several such stretches. But to count as hyperbolic it has to be larger in size than ε₂ in both, and no such range is 0.05 eV wide. Within that stretch it comes nearest at 1.56 eV, where ε is 9.6 + 25i across c and −6.9 + 20i along c."]}, "run_times": {"this_property": ["r²SCAN single point with independent-particle optics (10 atoms, 384 k-points, 192-point k-mesh for the optics, 159 bands, k·p interpolation between the k-points): 1.8 min on 4 vCPUs (AMD EPYC)."]}}